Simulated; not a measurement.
{"formula": "Ba2SbAs", "space_group": "Cmcm", "property": "relaxed structure and formation energy", "method": {"name": "r²SCAN+rVV10", "program": "dft"}, "notes": ["A learned potential took the relaxation's first steps, and DFT finished it. No distortion of lower symmetry was looked for, except any that an order of spins or orbitals brings, so the crystal may be unstable against one.", "The values with spin–orbit coupling rest on a further run, with no atom moved. All the others leave it out.", "The hull is built from a list of measured and predicted phases of these elements, in the same method. Most of those were relaxed by a learned potential and then loosely by DFT, which in a few left the potential's cell as it was.", "The formation energy is relative to bcc Ba, rhombohedral Sb and grey As.", "Our list of phases has no other structure of this formula, so none was compared."], "caution": "Some of these results are doubtful; see the notes after them.", "structure": {"cell": {"a": 4.682, "b": 14.181, "c": 8.725}, "sites": [["Ba", "8f", 0, 0.1252, 0.002], ["Sb", "4c", 0, 0.5063, 0.25], ["As", "4c", 0, 0.6967, 0.25]], "relaxed_in": "r²SCAN+rVV10", "before_relaxation": {"source": "a calculated one from the Alexandria database", "space_group": "Cmcm", "cell": {"a": 4.722, "b": 14.486, "c": 8.82}, "sites": [["Ba", "8f", 0, 0.1263, 0.0021], ["Sb", "4c", 0, 0.5071, 0.25], ["As", "4c", 0, 0.6961, 0.25]]}}, "values": {"formation_energy_eV_per_atom": -1.205, "energy_above_hull_meV_per_atom": 65, "cohesive_energy_eV_per_atom": 3.78, "band_gap_eV": 0.0, "states_at_fermi_level_per_eV_per_atom": 0.05, "unenhanced_sommerfeld_coefficient_mJ_per_K2_per_mol_of_atoms": 0.11, "density_g_per_cm3": 5.4, "volume_Å3_per_atom": 36.21, "magnetic_order": "none", "formation_energy_with_spin_orbit_eV_per_atom": -1.208, "band_gap_with_spin_orbit_eV": 0.0, "states_at_fermi_level_with_spin_orbit_per_eV_per_atom": 0.04, "dimensions_of_bonding": 3, "is_polar": false, "nearest_neighbours_Å": {"Sb–As": 2.7, "Ba–As": 3.35}, "neighbours": {"Ba": "3 As at 3.35 Å [BaAs₃, with angles of 89 and 101°]", "Sb": "1 As at 2.70 Å", "As": "1 Sb at 2.70 Å and 6 Ba at 3.35 Å"}, "shortest_distances_of_other_pairs_Å": {"Ba–Ba": 3.55, "Ba–Sb": 3.61}, "lowest_mixture_of_other_formulas": [{"formula": "Ba5Sb4", "space_group": "Cmce", "share_of_atoms": 0.562, "formation_energy_eV_per_atom": -1.316, "structure_is_from": "the Materials Project"}, {"formula": "Ba3As4", "space_group": "Fdd2", "share_of_atoms": 0.438, "formation_energy_eV_per_atom": -1.213, "structure_is_by_analogy": true}], "energy_above_that_mixture_meV_per_atom": 65}, "notes_on_the_results": {"notes": ["The states at the Fermi level are averaged over about 0.1 eV. Its bands overlap so little that this average may be what gives it most of them, so they and the Sommerfeld coefficient are only rough.", "Through its 3 As, Ba shares edges with 3 Ba, and corners with 9 Ba (Ba–As–Ba 82 to 145°). That count leaves out Sb.", "The strongest bonds, judged by their lengths, form a three-dimensional network only if contacts that aren't among the listed neighbours are counted too, of which the shortest is Ba–Sb at 3.71 Å.", "No moments survive from a start with parallel spins.", "Any gap is under 0.05 eV, as the valence and conduction bands touch or nearly do.", "With spin–orbit coupling any gap is at most 0.03 eV.", "Its bands, in r²SCAN+rVV10, touch or overlap only slightly, and that functional can close a real gap."], "on_the_method": {"known_error": "On compounds with a large volume per atom in our tests, it missed measured formation enthalpies by 0.06 eV per atom and volumes by 1.7% on average. Its competing phases and elements may have used any of our builds. Put on one zero, their energies agreed within 0.13 meV per atom in nine of ten, but about one magnetic run in fifty ended in another state."}}, "run_times": {"relaxation_and_ground_state": ["The learned potential PET-MAD, first guess at the structure, which DFT may not use (8 atoms): 13 s on 4 vCPUs (AMD EPYC).", "r²SCAN+rVV10 single point, 3 runs (8 atoms): from 11 s (48 k-points, light settings) to 21 s (45 k-points, spin-polarised) on 4 vCPUs (Intel Xeon), summing to 50 s.", "r²SCAN+rVV10 relaxation, 2 runs (8 atoms, 144 k-points): 10 s (5 steps) and 14 s (6 steps) on 16 vCPUs (Intel Xeon).", "r²SCAN+rVV10 single point with band energies, 3 runs (8 atoms, 96 k-points): from 8 s (bands at 51 k-points) to 28 s (bands at 471 k-points) on 16 vCPUs (Intel Xeon), summing to 52 s.", "r²SCAN+rVV10 single point with band energies, 3 runs (8 atoms, 96 k-points): from 26 s (bands at 26 k-points) to 31 s (bands at 37 k-points) on 4 vCPUs (Intel Xeon), summing to 83 s.", "r²SCAN+rVV10 single point with density of states (8 atoms, 72 k-points, 576-point k-mesh for the density of states): 17 s on 16 vCPUs (AMD EPYC).", "r²SCAN+rVV10+SOC single point with density of states (8 atoms, 72 k-points, 576-point k-mesh for the density of states): 2.1 min on 16 vCPUs (Intel Xeon).", "r²SCAN+rVV10+SOC single point with band energies (8 atoms, 72 k-points, bands at 13 k-points): 13 s on 16 vCPUs (Intel Xeon).", "Together these used 71 vCPU-minutes."]}}